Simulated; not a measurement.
{"material": "amorphous SiO₂/largely crystalline HfO₂ with an oxide layer of 50% Li and 50% Sc", "family": "dipole layers between amorphous silica and largely crystalline hafnia", "design": {"dopant": "Sc", "codopant": "Li", "share": 50}, "added_cations_1e14_per_cm2": {"Li": 3.63, "Sc": 3.63}, "method": "Learned potentials made this structure. NEP89 quenched the two films, and PET-MAD relaxed them, and then, with every mass set to 25 u, melted the middle of the stack at 5000 K, held it at 3200 K for 4.5 ps, cooled it to 1400 K in 9 ps and then to 100 K, and relaxed it. r²SCAN at 500 eV (PAW, Γ point, dipole correction) then relaxed it for up to 12 steps, towards 0.12 eV/Å. Atoms tagged 0 stayed where the potentials put them, and those tagged 2 moved as one body. The undoped stacks' and crystalline oxides' values were calculated beforehand in the DFT code, with the same PAW files. A threshold shift is the vacuum step of a blank, which is the same stack with a layer of HfO₂, less this stack's.", "check_against_measurements": "This method missed its check: for six elements, differences between mean shifts were 0.32 V off, where 0.25 was allowed and predicting no change gives 0.44. That supports a large change's direction, and not its size. The other quantities are unchecked. No measured shift was compared for Li. Measured with Sc alone, in other stacks: −0.05 V for a whole film of its oxide, with fixed charge taken out (Adachi et al., ECS Transactions 11(4), 157, 2007).", "limits": "There is no silicon channel, gate metal or fixed charge, and the layer was put at the interface by hand. The potentials have no explicit long-range electrostatics. PET-MAD's energies favour large dipoles more than r²SCAN's do, so it probably exaggerates differences between layers. The slab's free faces can set its gap. The melt's height is fixed by an assumed volume for each oxide, which the added thickness mostly repeats.", "note": "This is one small glass. Its step scatters from glass to glass by 0.6 to 1.2 V, depending on the layer, so only the mean of many is a prediction. A state's shares are as the DFT code divides it among the atoms, and another division would give other shares.", "zero_of_the_shifts": "The blank only adds HfO₂ to HfO₂, which should shift nothing, yet its vacuum step lies 0.26 ± 0.05 V from that of the stack with no layer, for an unknown cause. So the zero of these shifts is unsure by about that much, and those from the blank were mostly more negative than the measured ones.", "threshold_shift_of_all_cells_V": {"mean": -0.654, "standard_error": 0.082, "cells": 128, "mean_from_the_stack_with_no_layer": -0.389}, "r2SCAN": {"vacuum_step_hafnia_less_silica_eV": -1.123, "slab_gap_eV": 4.177, "highest_filled_state_shares": {"Si": 0.03, "O": 0.95, "Hf": 0.0, "Sc": 0.01, "Li": 0.02}, "lowest_empty_state_shares": {"Si": 0.0, "O": 0.42, "Hf": 0.58, "Sc": 0.0, "Li": 0.0}, "threshold_shift_V": -0.571, "largest_force_left_eV_per_angstrom": 0.096, "dopants": {"Li": {"effective_coordination_number": 2.72, "oxygen_bond_angstrom": 1.946, "share_of_its_oxygens_on_Si": 1.0, "share_of_its_oxygens_on_Hf": 0.1}, "Sc": {"effective_coordination_number": 4.91, "oxygen_bond_angstrom": 2.081, "share_of_its_oxygens_on_Si": 0.82, "share_of_its_oxygens_on_Hf": 0.47}}, "Si_O_Si_bridges": 39, "oxygens_on_one_Si": 19, "O_O_bonds": 0}, "structure_from_the_learned_potentials": {"cell_angstrom": [10.5, 10.5, 28.0], "elements": "Si O O O O O Si O O O O O Si Si O Si O O O Si O O O Si O Si Si Si O O Si Si O Si Si Si O O O Si Si O Si O O Si O O O O O Si O Si O O O O Si O Si O Si O O O O O O O O O O O O O O O Hf Hf O O O O O Hf Hf Hf Hf O O O O O O O Hf O Hf Hf O Hf O Hf Hf O O O O O Hf O O O O O O Hf O O O Hf O O Hf Hf O Hf O O Hf O Hf Hf O Hf O O O O O O Hf Hf O Sc Li O Li O O Sc O O O Li Sc Li O Sc", "tags": "1101111100111111100001001000011101100010000010000010101010100010111001111112221212212121112122112122222122211121121221121211111222122122111222111111111111111111", "positions_angstrom": [[10.417, 1.368, 11.594], [10.316, 4.641, 10.568], [5.498, 1.942, 7.768], [5.494, 8.05, 11.847], [9.237, 2.065, 12.441], [3.709, 7.54, 9.985], [2.456, 6.71, 9.453], [7.796, 4.555, 11.517], [8.62, 5.064, 6.668], [3.021, 6.167, 7.974], [5.682, 2.276, 15.689], [8.324, 1.749, 15.239], [4.859, 8.534, 10.463], [7.145, 2.897, 15.463], [2.15, 5.031, 15.457], [1.762, 3.42, 15.497], [9.549, 6.681, 11.292], [2.45, 4.68, 5.765], [6.457, 4.384, 7.997], [3.416, 8.642, 6.229], [3.221, 0.674, 7.408], [8.29, 5.842, 9.168], [1.993, 8.897, 7.025], [6.089, 3.212, 6.945], [0.435, 4.865, 13.017], [8.752, 9.887, 7.29], [2.376, 6.126, 6.459], [6.188, 8.374, 7.78], [5.011, 3.895, 5.942], [3.836, 1.834, 9.906], [0.549, 5.852, 11.674], [4.625, 0.993, 11.127], [9.232, 0.253, 5.99], [8.828, 5.326, 10.603], [2.442, 1.426, 13.338], [0.744, 7.982, 7.551], [3.233, 3.182, 7.76], [9.786, 8.64, 7.462], [1.12, 7.604, 9.09], [7.53, 5.58, 7.784], [8.826, 3.444, 6.569], [0.48, 1.343, 7.608], [0.002, 1.269, 6.048], [3.533, 9.895, 5.198], [1.964, 5.73, 10.658], [3.462, 3.5, 6.161], [7.404, 2.807, 6.098], [4.726, 8.61, 7.162], [8.807, 0.345, 8.609], [3.287, 2.171, 5.254], [7.393, 3.825, 14.166], [3.953, 1.818, 8.309], [1.899, 0.12, 14.159], [2.821, 0.724, 5.801], [7.23, 6.968, 13.382], [9.991, 2.781, 5.641], [6.183, 1.274, 11.202], [9.069, 2.975, 8.111], [6.904, 8.359, 12.598], [6.768, 6.92, 7.362], [9.789, 1.638, 8.668], [0.836, 6.633, 6.621], [0.642, 9.804, 14.821], [7.237, 9.408, 7.116], [4.243, 9.99, 10.627], [10.446, 2.038, 10.065], [3.821, 1.229, 12.527], [3.229, 7.18, 5.548], [1.272, 0.677, 5.287], [1.337, 1.892, 12.229], [7.9, 3.524, 16.814], [6.085, 8.597, 9.37], [10.35, 6.844, 17.684], [8.194, 0.046, 17.18], [3.036, 1.944, 19.192], [10.198, 5.339, 22.752], [2.14, 5.345, 22.792], [7.708, 3.597, 20.984], [4.385, 2.107, 17.233], [0.992, 0.09, 22.372], [8.561, 1.69, 19.098], [10.235, 3.589, 20.795], [2.142, 8.839, 22.792], [9.59, 5.463, 15.288], [4.942, 5.351, 22.733], [2.013, 0.135, 18.791], [3.573, 8.844, 21.257], [1.479, 3.381, 18.876], [3.991, 5.594, 16.684], [6.772, 9.38, 13.862], [4.944, 1.85, 22.735], [2.764, 7.292, 17.138], [10.234, 7.091, 20.796], [4.983, 7.096, 20.775], [10.278, 3.808, 17.888], [5.027, 6.709, 18.065], [8.826, 5.347, 21.28], [4.604, 4.007, 17.589], [8.825, 1.847, 21.279], [0.993, 7.092, 22.374], [7.711, 7.099, 20.984], [6.233, 0.099, 22.367], [4.942, 8.848, 22.731], [4.307, 8.706, 17.531], [0.994, 3.591, 22.374], [2.454, 0.091, 20.974], [4.982, 3.594, 20.779], [3.344, 0.082, 17.29], [0.227, 2.924, 15.319], [2.173, 5.284, 18.996], [6.235, 3.598, 22.366], [2.692, 2.621, 14.414], [8.423, 8.697, 19.087], [7.382, 5.349, 22.796], [5.946, 8.987, 18.694], [2.457, 3.594, 20.977], [10.198, 8.847, 22.751], [9.532, 8.78, 17.325], [8.235, 5.555, 19.182], [2.144, 1.84, 22.791], [5.733, 1.373, 18.383], [6.235, 7.099, 22.364], [0.702, 9.134, 18.421], [10.389, 0.022, 16.113], [6.675, 7.454, 15.295], [9.004, 5.268, 17.259], [5.31, 5.937, 15.324], [3.574, 1.844, 21.26], [7.385, 1.85, 22.802], [7.707, 0.1, 20.985], [6.814, 7.071, 18.946], [7.382, 8.85, 22.797], [3.573, 5.346, 21.259], [7.14, 0.183, 18.876], [2.454, 7.094, 20.972], [8.825, 8.85, 21.278], [3.041, 8.784, 19.247], [2.314, 2.972, 16.969], [7.492, 6.724, 17.076], [4.981, 0.097, 20.778], [10.202, 1.841, 22.748], [10.233, 0.087, 20.792], [1.568, 7.22, 18.74], [9.425, 1.894, 17.224], [9.92, 9.79, 13.71], [8.266, 10.264, 14.849], [1.252, 3.534, 10.299], [10.44, 10.325, 11.175], [7.483, 0.0, 10.627], [5.301, 8.708, 15.889], [0.945, 7.226, 12.624], [9.463, 3.661, 13.852], [8.51, 8.442, 15.633], [0.6, 1.475, 18.365], [8.002, 8.946, 11.59], [7.372, 2.69, 11.849], [0.733, 6.378, 14.587], [6.85, 5.193, 13.007], [0.895, 8.292, 15.298], [9.97, 8.64, 11.991]]}, "structure_after_r2SCAN": {"cell_angstrom": [10.5, 10.5, 28.0], "elements": "Si O O O O O Si O O O O O Si Si O Si O O O Si O O O Si O Si Si Si O O Si Si O Si Si Si O O O Si Si O Si O O Si O O O O O Si O Si O O O O Si O Si O Si O O O O O O O O O O O O O O O Hf Hf O O O O O Hf Hf Hf Hf O O O O O O O Hf O Hf Hf O Hf O Hf Hf O O O O O Hf O O O O O O Hf O O O Hf O O Hf Hf O Hf O O Hf O Hf Hf O Hf O O O O O O Hf Hf O Sc Li O Li O O Sc O O O Li Sc Li O Sc", "tags": "1101111100111111100001001000011101100010000010000010101010100010111001111112221212212121112122112122222122211121121221121211111222122122111222111111111111111111", "positions_angstrom": [[10.56, 1.188, 11.535], [10.357, 4.535, 10.445], [5.498, 1.942, 7.768], [5.544, 8.112, 11.845], [9.394, 1.854, 12.422], [3.746, 7.446, 10.03], [2.472, 6.672, 9.448], [7.83, 4.336, 11.377], [8.62, 5.064, 6.668], [3.021, 6.167, 7.974], [5.934, 2.051, 15.603], [8.58, 1.554, 15.171], [4.862, 8.5, 10.456], [7.389, 2.689, 15.395], [2.358, 4.833, 15.376], [1.995, 3.225, 15.436], [9.568, 6.492, 11.332], [2.45, 4.68, 5.765], [6.457, 4.384, 7.997], [3.416, 8.642, 6.229], [3.221, 0.674, 7.408], [8.303, 5.838, 9.162], [1.993, 8.897, 7.025], [6.089, 3.212, 6.945], [0.586, 4.661, 12.907], [8.752, 9.887, 7.29], [2.376, 6.126, 6.459], [6.188, 8.374, 7.78], [5.011, 3.895, 5.942], [3.877, 1.825, 9.904], [0.596, 5.688, 11.599], [4.704, 0.897, 11.024], [9.232, 0.253, 5.99], [8.858, 5.193, 10.544], [2.622, 1.247, 13.259], [0.744, 7.982, 7.551], [3.233, 3.182, 7.76], [9.786, 8.64, 7.462], [1.14, 7.593, 9.099], [7.53, 5.58, 7.784], [8.826, 3.444, 6.569], [0.48, 1.343, 7.608], [0.002, 1.269, 6.048], [3.533, 9.895, 5.198], [1.992, 5.611, 10.571], [3.462, 3.5, 6.161], [7.404, 2.807, 6.098], [4.726, 8.61, 7.162], [8.807, 0.345, 8.609], [3.287, 2.171, 5.254], [7.625, 3.628, 14.103], [3.953, 1.818, 8.309], [2.138, -0.088, 14.067], [2.821, 0.724, 5.801], [7.296, 6.793, 13.211], [9.991, 2.781, 5.641], [6.275, 1.087, 11.009], [9.069, 2.975, 8.111], [7.026, 8.241, 12.507], [6.768, 6.92, 7.362], [9.789, 1.638, 8.668], [0.836, 6.633, 6.621], [0.882, 9.587, 14.709], [7.237, 9.408, 7.116], [4.183, 9.938, 10.505], [10.498, 1.958, 10.056], [4.02, 1.102, 12.479], [3.229, 7.18, 5.548], [1.272, 0.677, 5.287], [1.493, 1.686, 12.166], [8.147, 3.314, 16.742], [6.1, 8.589, 9.37], [10.641, 6.595, 17.573], [8.458, -0.215, 17.06], [3.322, 1.699, 19.093], [10.498, 5.094, 22.648], [2.441, 5.099, 22.687], [8.009, 3.351, 20.879], [4.664, 1.871, 17.159], [1.293, -0.156, 22.268], [8.849, 1.444, 18.997], [10.535, 3.343, 20.69], [2.442, 8.593, 22.687], [9.811, 5.242, 15.195], [5.242, 5.105, 22.629], [2.289, -0.106, 18.687], [3.873, 8.598, 21.152], [1.758, 3.152, 18.787], [4.265, 5.351, 16.62], [7.026, 9.217, 13.802], [5.244, 1.605, 22.63], [3.054, 7.077, 17.023], [10.535, 6.845, 20.691], [5.284, 6.85, 20.67], [10.555, 3.589, 17.812], [5.298, 6.472, 17.979], [9.126, 5.101, 21.175], [4.884, 3.763, 17.527], [9.125, 1.601, 21.175], [1.293, 6.846, 22.269], [8.011, 6.853, 20.879], [6.534, -0.147, 22.262], [5.243, 8.603, 22.626], [4.594, 8.484, 17.432], [1.294, 3.345, 22.27], [2.755, -0.155, 20.869], [5.283, 3.348, 20.674], [3.619, -0.152, 17.193], [0.46, 2.715, 15.286], [2.474, 5.052, 18.874], [6.535, 3.352, 22.262], [2.889, 2.44, 14.324], [8.721, 8.463, 18.989], [7.683, 5.103, 22.692], [6.224, 8.746, 18.606], [2.757, 3.348, 20.872], [10.498, 8.602, 22.647], [9.81, 8.524, 17.2], [8.509, 5.309, 19.09], [2.445, 1.595, 22.687], [6.024, 1.097, 18.265], [6.535, 6.853, 22.259], [0.987, 8.895, 18.28], [10.634, -0.197, 16.0], [6.946, 7.221, 15.183], [9.268, 5.034, 17.185], [5.596, 5.679, 15.272], [3.874, 1.598, 21.155], [7.686, 1.604, 22.697], [8.007, -0.145, 20.88], [7.092, 6.842, 18.85], [7.683, 8.604, 22.693], [3.873, 5.1, 21.155], [7.444, -0.072, 18.769], [2.754, 6.848, 20.868], [9.125, 8.604, 21.173], [3.32, 8.549, 19.146], [2.589, 2.769, 16.883], [7.785, 6.521, 16.992], [5.282, -0.149, 20.674], [10.503, 1.595, 22.643], [10.533, -0.158, 20.688], [1.86, 6.989, 18.616], [9.712, 1.678, 17.129], [10.161, 9.592, 13.602], [8.524, 10.062, 14.788], [1.33, 3.461, 10.212], [10.598, 10.167, 11.046], [7.479, -0.25, 10.379], [5.591, 8.458, 15.797], [1.032, 7.062, 12.531], [9.673, 3.438, 13.826], [8.79, 8.194, 15.492], [0.892, 1.248, 18.245], [8.113, 8.792, 11.463], [7.533, 2.461, 11.735], [0.936, 6.172, 14.483], [6.966, 4.955, 12.922], [1.13, 8.081, 15.212], [10.089, 8.489, 11.869]]}, "run_times": ["melt and quench of 2 cells with the learned potential PET-MAD, 64 runs (160 atoms): 2,253 to 5,041 s each on 4 vCPUs (AMD EPYC, Intel Xeon).", "r²SCAN relaxation, 128 runs (160 atoms): 98 to 742 s each on 16 vCPUs (AMD EPYC, Intel Xeon).", "HSE06 single point, 4 runs (160 atoms): 437 to 565 s each on 16 vCPUs (AMD EPYC)."]}